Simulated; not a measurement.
{"formula": "Gd4Si3S12", "space_group": "R3c", "property": "orbital make-up of the electronic states", "method": {"name": "r²SCAN, with Löwdin's projections of the states", "program": "our DFT code", "known_error": "In our tests on 61 crystals, our DFT code and VASP agreed within 0.05 eV on a centre and 1 point on a share nine times in ten, but another choice of orbitals often changes a share by 10 to 60% of itself, and typically moves a centre by 0.1 eV, or by 0.3 for an early metal's d and 0.7 for a metal's p."}, "notes": ["Our DFT code projects the states on free atoms' orbitals, made orthogonal by Löwdin's method, and our own script averages over energy, so counts and shares are approximate.", "A shell's centre is the mean energy of the middle 80% of its filled states, over all its element's atoms, and its marks are the means around their 10% and 90% points. Its count includes its share of the bonds, so a formally empty shell has one too.", "r²SCAN puts Gd's filled 4f states about 3 eV too high, and its empty ones too low.", "Energies are from the valence-band top, and states are counted down to −12 eV, or −17 for Gd 5d, Si 3p and S 3p. A shell may have gaps between its marks, so its centre is a mean and needn't be a level. Weight in a distant band can pull a mark far out, and the centre too.", "The shares of the highest filled and the lowest empty state are means over any states that are degenerate with them. Those within 0.3 eV can differ, since a flatter band nearby can outweigh that state.", "The rest of the states lies in shells that aren't named, such as most elements' outer s, or in no orbital, as between the atoms. Most metals' empty p shells aren't projected on, so their neighbours' counts and shares take in part of that weight.", "The d shell of Gd is wide enough to take in part of the neighbours' states, so its weight in the filled states can be too high.", "These states are calculated without spin–orbit coupling, which would split Gd 4f.", "The remaining notes are on the crystal's structure and ground state.", "A real form can lie above another if it is made at high pressure or temperature. DFT can also misrank two forms, as r²SCAN puts rutile above anatase, and hcp Co above bcc.", "The gap in r²SCAN is typically 20 to 30% too narrow, by our tests.", "r²SCAN can choose the wrong magnetic order, or give one to a crystal that really has none."], "caution": "The crystal's structure or ground state is in some doubt; see the notes after the results.", "values": {"filled_shells": {"Gd 5d": {"electrons_per_atom": 1.7, "centre_eV": null, "lower_mark_eV": null, "upper_mark_eV": -1.0}, "Gd 4f": {"electrons_per_atom": 7.1, "centre_eV": -4.68, "lower_mark_eV": -4.8, "upper_mark_eV": -4.5}, "Si 3p": {"electrons_per_atom": 2.2, "centre_eV": null, "lower_mark_eV": null, "upper_mark_eV": -2.6}, "S 3p": {"electrons_per_atom": 4.7, "centre_eV": -2.34, "lower_mark_eV": -5.1, "upper_mark_eV": -0.5}}, "shares_within_0.3_eV_of_the_valence_band_top_percent": {"S 3p": 92, "Gd 5d": 3, "Gd 4f": 1, "Si 3p": 1, "the rest": 3}, "shares_within_0.3_eV_of_the_conduction_band_bottom_percent": {"Gd 4f": 95, "Gd 5d": 2, "S 3p": 1, "the rest": 2}, "shares_of_the_highest_filled_state_percent": {"S 3p": 93, "Gd 5d": 2, "Gd 4f": 1, "Si 3p": 1, "the rest": 3}, "shares_of_the_lowest_empty_state_percent": {"Gd 4f": 79, "Gd 5d": 12, "S 3p": 3, "Si 3p": 1, "the rest": 5}}, "structure": {"cell": {"a": 19.02, "c": 7.794}, "sites": [["Gd", "6a", 0, 0, 0], ["Gd", "18b", 0.006, 0.234, 0.2152], ["Si", "18b", 0.1474, 0.4676, 0.3296], ["S", "18b", 0.0652, 0.3982, 0.5275], ["S", "18b", 0.0856, 0.203, 0.5107], ["S", "18b", 0.1244, 0.0619, 0.2491], ["S", "18b", 0.151, 0.3802, 0.1685]], "relaxed_in": "r²SCAN", "starting_structure": "a calculated one from the Materials Project"}, "ground_state": {"method": "r²SCAN", "program": "our DFT code", "energy_above_hull_meV_per_atom": 15, "magnetic_order": "antiferromagnetic", "kind_of_order_is_decided_in_this_method": false}, "notes_on_the_results": {"notes": ["Part of Gd 5d lies far down, among the s bands, which pull its lower mark down to −11.9 eV, and can pull its centre too, which comes out at −3.53 eV, so neither is given as a value.", "Part of Si 3p lies far down, among the s bands, which pull its lower mark down to −12.5 eV, and can pull its centre too, which comes out at −6.86 eV, so neither is given as a value.", "The remaining notes are on the crystal's structure and ground state.", "The crystal lies 15 meV per atom above another structure of this formula, a measured one (COD 1535101) in space group P2_1/c.", "The magnetic order is undecided, since the lowest states are too close to rank with confidence."]}, "run_times": {"this_property": ["Our DFT code, r²SCAN single point with density of states (38 atoms, 4×4×4 k-mesh, 8×8×8 k-mesh for the density of states, spin-polarised): 29 min on 16 vCPUs (AMD EPYC)."]}}